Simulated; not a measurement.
{"formula": "LiSiS2", "space_group": "P2/m", "property": "Bader charges", "method": {"name": "r²SCAN, with Bader's analysis of the density", "program": "our DFT code", "known_error": "In our tests on over 100 crystals, our DFT code's and VASP's mean charges of an element differed by 0.01 e in the median, and by about 0.3 e at most, in perchlorates, where our DFT code's match a calculation with all the electrons."}, "notes": ["Sites are numbered by element in the order of the structure's list, and are given only where an element's atoms differ by 0.05 e or more.", "A Bader charge is not an oxidation state: in a salt it's usually smaller, and in an alloy it also counts how the atoms share the space.", "Our own script averages the atoms' charges, and gives any maximum of the density on a bond between two like atoms of a non-metal or metalloid to those atoms.", "The remaining notes are on the crystal's structure and ground state.", "The gap in r²SCAN is typically 20 to 30% too narrow, by our tests."], "structure": {"cell": {"a": 6.269, "b": 3.453, "c": 6.95, "beta": 94.5}, "sites": [["Li", "1a", 0, 0, 0], ["Li", "1c", 0, 0, 0.5], ["Si", "2n", 0.4646, 0.5, 0.3339], ["S", "2m", 0.3558, 0, 0.7652], ["S", "2n", 0.14, 0.5, 0.2539]], "relaxed_in": "r²SCAN", "starting_structure": "a calculated one from the Alexandria database"}, "values": {"mean_charges_e": {"Li": 0.9, "Si": 1.98, "S": -1.44}, "charges_of_unlike_sites_e": {"S1": -1.39, "S2": -1.5}, "mean_basin_volumes_Å3": {"Li": 3.8, "Si": 9.0, "S": 31.1}}, "ground_state": {"method": "r²SCAN", "program": "our DFT code", "energy_above_hull_meV_per_atom": 32, "magnetic_order": "none"}, "run_times": {"this_property": ["Our DFT code, r²SCAN single point with Bader charges (8 atoms, 252 k-points): 15 s on 4 vCPUs (Intel Xeon)."]}}